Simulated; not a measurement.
{"formula": "Mo3Fe3C", "space_group": "Fd-3m", "property": "electric field gradients and quadrupole couplings", "method": {"name": "r²SCAN", "program": "dft", "known_error": "In our tests on 74 crystals, none a known magnet or with a U, 83 quadrupole couplings lay typically 10% from the measured ones, but small ones can be far off, and in four salts with nearly degenerate d orbitals Fe's Mössbauer splittings were mostly 1.6 to 3 times too large."}, "notes": ["The gradients are for atoms at rest. Vzz is the tensor's principal value of largest size. A coupling is the size of eQVzz/h, for the isotope's tabulated quadrupole moment Q (Stone, IAEA, INDC(NDS)-0833, 2021). A site's number counts its element's sites in the structure's order.", "The gradients are those of the magnetic state, whose order, uneven filling of the orbitals or slight distortion can give a site a gradient or an asymmetry that the structure's symmetry forbids. Where it makes a site's atoms differ, the largest is given. An NQR line leaves out the hyperfine field of that order, which would split it.", "The remaining notes are on the crystal's structure and ground state.", "r²SCAN puts the magnetic metals Cr, Fe and Co too low in energy beside many of their compounds, so one that has been made can seem unstable, most of all where that element is among its competing phases.", "r²SCAN can give a metal moments that are too large, or that the real one lacks, and can choose the wrong order."], "caution": "Some of these results are doubtful; see the notes after them.", "structure": {"origin_choice": 2, "cell": {"a": 11.187}, "sites": [["Mo", "48f", 0.4328, 0.125, 0.125], ["Fe", "16c", 0, 0, 0], ["Fe", "32e", 0.207, 0.207, 0.207], ["C", "16d", 0.5, 0.5, 0.5]], "relaxed_in": "r²SCAN", "starting_structure": "a calculated one from the Materials Project"}, "values": {"sites": {"Mo": {"Vzz_1e21_V_per_m2": -6.54, "asymmetry": 0.7, "Vzz_axis": "along ⟨110⟩", "isotope": "95Mo", "quadrupole_coupling_size_MHz": 3.48, "highest_NQR_line_MHz": 0.968}, "Fe1": {"Vzz_1e21_V_per_m2": -4.46, "asymmetry": 0.0}, "Fe2": {"Vzz_1e21_V_per_m2": 0.09, "asymmetry": 0.0}, "C": {"Vzz_1e21_V_per_m2": -0.03}}}, "ground_state": {"method": "r²SCAN", "program": "dft", "energy_above_hull_meV_per_atom": 59, "magnetic_order": "ferromagnetic"}, "notes_on_the_results": {"notes": ["By Löwdin's projections, Mo's d orbitals hold 5.28 electrons, and dxy + dx²−y² − (dxz + dyz)/2 − dz² is +0.18, with z along the axis of Vzz. These counts move charge from anions to cations, so they compare only between sites with like neighbours, and to about 0.03 electron. A positive imbalance makes Vzz more positive, but uneven p orbitals, which aren't counted, often outweigh it.", "At Fe1, Fe2 and C, a coarser mesh of k-points may change the gradient by up to a quarter, or by 0.04 × 10²¹ V/m² where it is small.", "At C the asymmetry comes out as 0.00. Only Vzz is given as a value, and it shows only that the gradient is near zero, since in a metal so small a one may be mostly the k-mesh's noise."]}, "run_times": {"this_property": ["r²SCAN single point with electric field gradients, 2 runs (28 atoms, spin-polarised): 48 s (6×6×6 k-mesh) and 50 s (7×7×7 k-mesh) on 16 vCPUs (AMD EPYC).", "r²SCAN single point (28 atoms, 7×7×7 k-mesh, spin-polarised): 61 s on 16 vCPUs (AMD EPYC).", "Together these used 42 vCPU-minutes."]}}